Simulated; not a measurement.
{"formula": "SrGdCoO4", "space_group": "I4mm", "property": "orbital make-up of the electronic states", "method": {"name": "r²SCAN+U (U = 2.3 eV on Co), with Löwdin's projections of the states", "program": "our DFT code", "known_error": "In our tests on eleven compounds of Cr to Ni, VASP's U, which acts on other orbitals than our DFT code's, gave the d states 1 to 9 points more of the valence edge, in one made the lowest empty state another band's, and moved the d states' centre up by up to 0.4 eV and the anion's p down by up to 0.6 in the five where those were compared, while another choice of orbitals often changes a share by 10 to 60% of itself."}, "notes": ["Our DFT code projects the states on free atoms' orbitals, made orthogonal by Löwdin's method, and our own script averages over energy, so counts and shares are approximate.", "A shell's centre is the mean energy of the middle 80% of its filled states, over all its element's atoms, and its marks are the means around their 10% and 90% points. Its count includes its share of the bonds, so a formally empty shell has one too.", "What a shell has below the lowest energy that is counted, as in the 2s bands of N, O and F, is left out, so its count can be short.", "r²SCAN puts Gd's filled 4f states about 3 eV too high, and its empty ones too low.", "Energies are from the valence-band top, and states are counted down to −12 eV. A shell may have gaps between its marks, so its centre is a mean and needn't be a level. Weight in a distant band can pull a mark far out, and the centre too.", "The U lowers the filled states of the shell that it acts on and raises the empty ones, so these figures depend on its size.", "The shares of the highest filled and the lowest empty state are means over any states that are degenerate with them. Those within 0.3 eV can differ, since a flatter band nearby can outweigh that state.", "The rest of the states lies in shells that aren't named, such as most elements' outer s, or in no orbital, as between the atoms. Most metals' empty p shells aren't projected on, so their neighbours' counts and shares take in part of that weight.", "The empty d shell of Sr is projected on for the shares, and not for the counts.", "The d shells of Sr and Gd are wide enough to take in part of the neighbours' states, so their weight in the filled states can be too high.", "These states are calculated without spin–orbit coupling, which would split Gd 4f.", "The remaining notes are on the crystal's structure and ground state.", "In our tests on oxides, the gap in r²SCAN with a U missed measured ones by 0.5 eV on average, and was about as often too wide as too narrow.", "r²SCAN+U can choose the wrong magnetic order, or give one to a crystal that really has none."], "caution": "The crystal's structure or ground state is in some doubt; see the notes after the results.", "values": {"filled_shells": {"Gd 5d": {"electrons_per_atom": 1.2, "centre_eV": -2.48, "lower_mark_eV": -4.7, "upper_mark_eV": -0.7}, "Gd 4f": {"electrons_per_atom": 7.1, "centre_eV": -2.9, "lower_mark_eV": -3.2, "upper_mark_eV": -2.5}, "Co 3d": {"electrons_per_atom": 7.1, "centre_eV": -2.37, "lower_mark_eV": -4.8, "upper_mark_eV": -0.3}, "O 2p": {"electrons_per_atom": 5.1, "centre_eV": -2.22, "lower_mark_eV": -4.8, "upper_mark_eV": -0.4}}, "shares_within_0.3_eV_of_the_valence_band_top_percent": {"O 2p": 56, "Co 3d": 39, "Sr 4d": 1, "Gd 5d": 1, "Gd 4f": 1, "the rest": 2}, "shares_within_0.3_eV_of_the_conduction_band_bottom_percent": {"Co 3d": 81, "O 2p": 11, "Gd 5d": 1, "Sr 4d": 1, "the rest": 6}, "shares_of_the_highest_filled_state_percent": {"O 2p": 49, "Co 3d": 47, "Gd 4f": 1, "the rest": 2}, "shares_of_the_lowest_empty_state_percent": {"Co 3d": 88, "O 2p": 5, "Sr 4d": 1, "the rest": 5}}, "structure": {"cell": {"a": 3.759, "c": 12.006}, "sites": [["Sr", "2a", 0, 0, 0], ["Gd", "2a", 0, 0, 0.2801], ["Co", "2a", 0, 0, 0.6398], ["O", "2a", 0, 0, 0.4714], ["O", "2a", 0, 0, 0.8016], ["O", "4b", 0, 0.5, 0.1528]], "relaxed_in": "r²SCAN+U (U = 2.3 eV on Co)", "starting_structure": "a calculated one from the Materials Project"}, "ground_state": {"method": "r²SCAN+U", "program": "our DFT code", "energy_above_hull_meV_per_atom": 18, "magnetic_order": "antiferromagnetic"}, "notes_on_the_results": {"notes": ["The remaining notes are on the crystal's structure and ground state.", "Learned potentials relaxed some other structures of this formula and put them higher, and DFT didn't calculate them, so one may still be lower."]}, "run_times": {"this_property": ["Our DFT code, r²SCAN+U single point with density of states, 2 runs (14 atoms, 100 k-points, 1,188-point k-mesh for the density of states, spin-polarised): 5.5 to 6.0 min each on 16 vCPUs (Intel Xeon).", "Of these, the runs added for the analysis of the shells (methods run: r²SCAN+U) used 87 vCPU-minutes.", "Of these, the runs added for the analysis of the band edges (methods run: r²SCAN+U) used 95 vCPU-minutes.", "A calculation may also rest on runs that weren't added for it."]}}